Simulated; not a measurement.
{"formula": "C20H14O2", "space_group": "P-1", "property": "point defect", "of": {"defect": "F on O's site"}, "method": {"name": "HSE06 supercell at one k-point, with the atoms held where r²SCAN+rVV10 left them after a search in PBEsol, and corrected for its size", "program": "VASP 6.6.1, with our DFT code for the band gap and the permittivities, and pydefect 0.10.1 for the correction"}, "notes": ["Charges from +1 to −1 were calculated, in a supercell of 108 atoms whose images lie 9.9 Å apart. There, at one mean-value k-point, away from Γ, VASP relaxed ten defect structures with PBEsol, and then, with r²SCAN+rVV10, the best at each charge that the defect held. A relaxation stops, often at its first step in the second functional, once it is predicted to gain under 4 meV more in the first or 8 meV in the second, and that gain is counted. One that runs out of steps may have up to 50 meV left. The size correction (after Kumagai and Oba) uses a static permittivity of 2.8 to 4.4 by axis.", "Only the nearest neighbours are listed, so longer bonds may be left out.", "The remaining notes are on the crystal's structure and ground state.", "In a crystal of molecules, the gap in r²SCAN+rVV10 was typically 35 to 45% narrower than by G₀W₀ in our tests."], "caution": "Some of these results are doubtful; see the notes after them.", "structure": {"cell": {"a": 6.359, "b": 7.184, "c": 8.686, "alpha": 68.93, "beta": 82.37, "gamma": 63.92}, "sites": [["C", "2i", 0.0099, 0.1834, 0.1372], ["C", "2i", 0.0321, 0.2068, 0.2852], ["C", "2i", 0.1636, 0.213, 0.0104], ["C", "2i", 0.2087, 0.262, 0.3074], ["C", "2i", 0.2454, 0.2656, 0.4713], ["C", "2i", 0.3407, 0.2658, 0.0328], ["C", "2i", 0.3538, 0.589, 0.3617], ["C", "2i", 0.363, 0.2909, 0.1799], ["C", "2i", 0.3753, 0.3898, 0.4825], ["C", "2i", 0.4787, 0.6972, 0.3788], ["H", "2i", 0.0836, 0.8211, 0.6144], ["H", "2i", 0.1258, 0.862, 0.878], ["H", "2i", 0.1479, 0.1945, 0.8943], ["H", "2i", 0.2342, 0.6616, 0.2568], ["H", "2i", 0.4621, 0.2867, 0.9354], ["H", "2i", 0.463, 0.8519, 0.2863], ["H", "2i", 0.5051, 0.326, 0.1981], ["O", "2i", 0.1784, 0.1618, 0.5972]], "relaxed_in": "r²SCAN+rVV10", "starting_structure": "a measured one from the Crystallography Open Database"}, "values": {"host_band_gap_eV": 3.58, "stable_charges": [1, 0], "further_charges_may_be_stable": true, "transition_levels": [{"charges": "+1/0", "above_valence_band_eV": 1.46, "below_conduction_band_eV": 2.12}]}, "ground_state": {"method": "r²SCAN+rVV10", "program": "our DFT code", "energy_above_hull_meV_per_atom": 198, "magnetic_order": "none"}, "notes_on_the_results": {"notes": ["VASP then ran HSE06 on two of the defect's structures and on the perfect cell, with the atoms held. Those are the states that were stable in r²SCAN or might become so, and the hybrid hasn't tested any other charge. The valence-band top is the perfect cell's highest level, moved by r²SCAN's step from its k-point to the true top, and the gap of 3.6 eV is HSE06's by our DFT code.", "As the Fermi level rises through the gap, the defect's charge goes from +1 to 0. (+1/0) lies 1.46 eV above the valence-band top and 2.12 eV below the conduction-band bottom. No negative state was found to be stable in the gap.", "Counting from the valence-band top, the study from r²SCAN+rVV10's energies, in the same gap, has (+1/0) at 1.35 eV.", "At a charge of +1, it has 1 C at 1.34 Å, where O had 1 C at 1.23 Å. At a charge of 0, with one unpaired electron, it has 1 C at 1.38 Å, where O had 1 C at 1.23 Å.", "At a charge of 0, HSE06 leaves a force of 0.8 eV/Å, net of any in the perfect cell, on an atom, so that state might gain up to some tenths of an eV by relaxing.", "At a charge of −1 the extra electrons spread widely from each of the search's usual starting structures that settled in PBEsol, whose conduction band lies too low. A DX centre isn't ruled out.", "HSE06 often makes so wide a gap too narrow, by a few tenths of an eV or, in the widest, by over 2 eV, so levels may lie further from one edge or both than is given, and one just inside the true gap may be missed.", "The remaining notes are on the crystal's structure and ground state.", "Its volume ends 9% smaller than in the measured structure from which it began. The calculation leaves out thermal and zero-point expansion."], "on_the_method": {"known_error": "Twenty donors' levels were 0.13 eV from measured ones on average, but the eight deeper than 0.1 eV were 0.3 off and the worst 1.2."}}, "run_times": {"this_property": ["Our DFT code, r²SCAN single point, 2 runs (36 atoms): 6 s (32 k-points) and 9 s (120 k-points) on 16 vCPUs (AMD EPYC).", "Our DFT code, r²SCAN single point with band energies, 4 runs (36 atoms): from 8 s (32 k-points, bands at 38 k-points) to 12 s (32 k-points, bands at 118 k-points) on 16 vCPUs (AMD EPYC), summing to 37 s.", "Our DFT code, HSE06 single point with band energies (36 atoms, 32 k-points, bands at 1 k-point): 3.3 min on 16 vCPUs (AMD EPYC).", "Our DFT code, r²SCAN DFPT Γ-point phonons, permittivity and Born charges with their ground state (36 atoms, 60 k-points, further k-points of its own for the field's response): 89 s on 16 vCPUs (AMD EPYC).", "pydefect, finite-size charge corrections, 10 runs: 2 to 3 s each on 4 vCPUs, summing to 22 s.", "Its runs, timed or not, include those on the perfect crystal, and the semilocal search for the defect's structures."]}}